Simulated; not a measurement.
{"formula": "Ca4Au3Sn", "space_group": "R-3m", "property": "relaxed structure and formation energy", "method": {"name": "r²SCAN", "program": "dft", "known_error": "On alloys and other crystals with few anions or none in our tests, it missed measured formation enthalpies by 0.05 eV per atom and volumes by 1.5% on average. Its competing phases and elements may have used any of our builds. Put on one zero, their energies agreed within 0.13 meV per atom in nine of ten, but about one magnetic run in fifty ended in another state."}, "notes": ["The values with spin–orbit coupling rest on a further run, with no atom moved. All the others leave it out.", "The hull is built from a list of measured and predicted phases of these elements, in the same method. Most of those were relaxed by a learned potential and then loosely by DFT, which in a few left the potential's cell as it was.", "In our tests the cohesive energies of 22 transition metals missed by 0.4 eV per atom on average, and a compound carries its elements' errors in proportion.", "The states at the Fermi level are averaged over about 0.1 eV.", "A label such as Ca1 counts that element's sites, in the structure's order.", "The formation energy is relative to fcc Ca, fcc Au and grey Sn.", "Our list of phases has no other structure of this formula, so none was compared.", "r²SCAN puts grey tin, the reference for Sn, about 0.1 eV per atom too far below white tin, the metal (against the real difference in Mehl et al., arXiv:2010.07168). So a metal's formation energy can be about 0.1 eV too high for each Sn atom, as our fit to measured intermetallics also finds, with a wide scatter. That changes its energy above the hull only where elemental Sn is a competing phase."], "values": {"formation_energy_eV_per_atom": -0.809, "energy_above_hull_meV_per_atom": 22, "cohesive_energy_eV_per_atom": 3.54, "band_gap_eV": 0.0, "states_at_fermi_level_per_eV_per_atom": 0.35, "unenhanced_sommerfeld_coefficient_mJ_per_K2_per_mol_of_atoms": 0.82, "density_g_per_cm3": 7.33, "volume_Å3_per_atom": 24.64, "magnetic_order": "none", "formation_energy_with_spin_orbit_eV_per_atom": -0.804, "band_gap_with_spin_orbit_eV": 0.0, "states_at_fermi_level_with_spin_orbit_per_eV_per_atom": 0.36, "dimensions_of_bonding": 3, "is_polar": false, "nearest_neighbours_Å": {"Ca–Au": 3.1, "Ca–Sn": 3.2}, "neighbours": {"Ca1": "5 Au (1 at 3.10, 3 at 3.14 and 1 at 3.30 Å), 3 Sn at 3.20 Å and 3 Ca at 3.65 Å", "Ca2": "7 Au (1 at 3.13, 3 at 3.14 and 3 at 3.19 Å), 1 Sn at 3.27 Å and 6 Ca (3 at 3.59 and 3 at 3.65 Å)", "Au1": "8 Ca (2 at 3.10 and 6 at 3.14 Å) [cube]", "Au2": "8 Ca at 3.13 to 3.30 Å", "Sn": "8 Ca (6 at 3.20 and 2 at 3.27 Å)"}, "shortest_distances_of_other_pairs_Å": {"Au–Au": 3.67, "Au–Sn": 3.67}, "lowest_mixture_of_other_formulas": [{"formula": "Ca3Au3Sn", "space_group": "Pnma", "share_of_atoms": 0.438, "formation_energy_eV_per_atom": -0.839, "structure_is_by_analogy": true}, {"formula": "CaAu", "space_group": "P2_1/m", "share_of_atoms": 0.375, "formation_energy_eV_per_atom": -0.853, "structure_is_by_analogy": true}, {"formula": "Ca2Sn", "space_group": "Pnma", "share_of_atoms": 0.188, "formation_energy_eV_per_atom": -0.766, "structure_is_from": "the Materials Project"}], "energy_above_that_mixture_meV_per_atom": 22}, "structure": {"cell": {"a": 5.164, "c": 25.6}, "sites": [["Ca", "6c", 0, 0, 0.1212], ["Ca", "6c", 0, 0, 0.3722], ["Au", "3a", 0, 0, 0], ["Au", "6c", 0, 0, 0.25], ["Sn", "3b", 0, 0, 0.5]], "relaxed_in": "r²SCAN", "before_relaxation": {"source": "a calculated one from the Alexandria database", "space_group": "R-3m", "cell": {"a": 5.21, "c": 25.675}, "sites": [["Ca", "6c", 0, 0, 0.1213], ["Ca", "6c", 0, 0, 0.3723], ["Au", "3a", 0, 0, 0], ["Au", "6c", 0, 0, 0.2482], ["Sn", "3b", 0, 0, 0.5]]}}, "notes_on_the_results": {"notes": ["DFT reaches this structure both by itself and after a learned potential has taken the relaxation's first steps. No distortion of lower symmetry was looked for, except any that an order of spins or orbitals brings, so the crystal may be unstable against one.", "No lower state came from starting with parallel spins."]}, "run_times": {"relaxation_and_ground_state": ["The learned potential PET-MAD, first guess at the structure, which DFT may not use (8 atoms): 18 s on 4 vCPUs (AMD EPYC).", "r²SCAN single point, 6 runs (8 atoms): from 8 s (49 k-points, spin-polarised) to 22 s (500 k-points) on 4 vCPUs (AMD EPYC), summing to 89 s.", "r²SCAN relaxation, 2 runs (8 atoms): 12 s (108 k-points, 4 steps) and 18 s (196 k-points, 5 steps) on 4 vCPUs (AMD EPYC).", "r²SCAN single point with band energies (8 atoms, 256 k-points, bands at 150 k-points): 12 s on 16 vCPUs (AMD EPYC).", "r²SCAN single point with density of states (8 atoms, 108 k-points, 864-point k-mesh for the density of states): 27 s on 4 vCPUs (AMD EPYC).", "r²SCAN+SOC single point with density of states (8 atoms, 108 k-points, 864-point k-mesh for the density of states): 22 s on 16 vCPUs (AMD EPYC).", "Together these used 20 vCPU-minutes."]}}